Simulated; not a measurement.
{"formula": "TiCrIrGa", "space_group": "F-43m", "property": "relaxed structure and formation energy", "method": {"name": "r²SCAN", "program": "dft", "known_error": "On magnetic metals in our tests, it missed measured formation enthalpies by 0.08 eV per atom and volumes by 2% on average. Its competing phases and elements may have used any of our builds. Put on one zero, their energies agreed within 0.13 meV per atom in nine of ten, but about one magnetic run in fifty ended in another state."}, "notes": ["A learned potential took the relaxation's first steps, and DFT finished it. No distortion of lower symmetry was looked for, except any that an order of spins or orbitals brings, so the crystal may be unstable against one.", "The values with spin–orbit coupling rest on a further run, with no atom moved and the spins started along c. All the others leave it out.", "The hull is built from a list of measured and predicted phases of these elements, in the same method. Most of those were relaxed by a learned potential and then loosely by DFT, which in a few left the potential's cell as it was.", "In our tests the cohesive energies of 22 transition metals missed by 0.4 eV per atom on average, and a compound carries its elements' errors in proportion.", "The states at the Fermi level are averaged over about 0.1 eV.", "Our list of phases has no other structure of this formula, so none was compared.", "r²SCAN puts the magnetic metals Cr, Fe and Co too low in energy beside many of their compounds, so one that has been made can seem unstable, most of all where that element is among its competing phases. In our tests, the formation energies of CoSb, Co₂P, Zr₂Co, HfCo₂, FeGe, FeSi and Cr₃Si lay about 0.1 to 0.2 eV per atom above measured ones, but those of Pt's alloys with Cr or Fe (CrPt₃, FePt, FePt₃ and Fe₃Pt) lay about as far below.", "r²SCAN can give a metal moments that are too large, or that the real one lacks, and can choose the wrong order."], "caution": "Some of these results are doubtful; see the notes after them.", "values": {"formation_energy_eV_per_atom": -0.552, "energy_above_hull_meV_per_atom": 96, "cohesive_energy_eV_per_atom": 5.09, "band_gap_eV": 0.0, "states_at_fermi_level_per_eV_per_atom": 0.61, "unenhanced_sommerfeld_coefficient_mJ_per_K2_per_mol_of_atoms": 1.43, "density_g_per_cm3": 10.64, "volume_Å3_per_atom": 14.12, "magnetic_order": "antiferromagnetic", "kind_of_order_is_decided_in_this_method": false, "net_moment_μB_per_formula_unit": 0.0, "formation_energy_with_spin_orbit_eV_per_atom": -0.548, "band_gap_with_spin_orbit_eV": 0.0, "states_at_fermi_level_with_spin_orbit_per_eV_per_atom": 0.31, "dimensions_of_bonding": 3, "is_polar": false, "nearest_neighbours_Å": {"Cr–Ga": 2.64, "Ti–Cr": 2.64, "Ti–Ir": 2.64}, "neighbours": {"Ti": "4 Cr at 2.64 Å, 4 Ir at 2.64 Å and 6 Ga at 3.05 Å", "Cr": "4 Ti at 2.64 Å, 4 Ga at 2.64 Å and 6 Ir at 3.05 Å", "Ir": "4 Ti at 2.64 Å, 4 Ga at 2.64 Å and 6 Cr at 3.05 Å", "Ga": "4 Cr at 2.64 Å, 4 Ir at 2.64 Å and 6 Ti at 3.05 Å"}, "lowest_mixture_of_other_formulas": [{"formula": "TiIrGa", "space_group": "P-62m", "share_of_atoms": 0.75, "formation_energy_eV_per_atom": -0.865, "structure_is_from": "Alexandria"}, {"formula": "Cr", "share_of_atoms": 0.25}], "energy_above_that_mixture_meV_per_atom": 96}, "structure": {"cell": {"a": 6.091}, "sites": [["Ti", "4a", 0, 0, 0], ["Cr", "4c", 0.25, 0.25, 0.25], ["Ir", "4d", 0.75, 0.75, 0.75], ["Ga", "4b", 0.5, 0.5, 0.5]], "relaxed_in": "r²SCAN", "before_relaxation": {"source": "a calculated one from the Open Quantum Materials Database", "space_group": "F-43m", "cell": {"a": 6.091}, "sites": [["Ti", "4a", 0, 0, 0], ["Cr", "4c", 0.25, 0.25, 0.25], ["Ir", "4d", 0.75, 0.75, 0.75], ["Ga", "4b", 0.5, 0.5, 0.5]]}}, "notes_on_the_results": {"notes": ["The formation energy is relative to ω-Ti (lower in r²SCAN than its usual form), antiferromagnetic bcc Cr, fcc Ir and α-Ga.", "The magnetic order is undecided, since the lowest states are too close to rank with confidence.", "In its magnetic order, a distortion strains the crystal by up to 0.3% and shifts atoms by up to 0.06 Å, which is averaged out in the structure that is given.", "Spin–orbit coupling's change in the states at the Fermi level is so large that it may come from a sharp peak in the density of states, and is then unreliable."]}, "run_times": {"relaxation_and_ground_state": ["The learned potential PET-OMat, first guess at the structure, which DFT may not use (4 atoms): 11 s on 4 vCPUs (Intel Xeon).", "r²SCAN single point, 2 runs (4 atoms, spin-polarised): 9 s (8×8×8 k-mesh, light settings) and 38 s (6×6×6 k-mesh) on 4 vCPUs (AMD EPYC).", "r²SCAN relaxation (4 atoms, 9×9×9 k-mesh, spin-polarised, 5 steps): 11 s on 4 vCPUs (AMD EPYC).", "r²SCAN relaxation, 4 runs (spin-polarised): from 7 s (4 atoms, 16×16×16 k-mesh, 4 steps) to 50 s (16 atoms, 196 k-points, 9 steps) on 16 vCPUs (AMD EPYC), summing to 1.8 min.", "r²SCAN single point, 8 runs (light settings): from 4 s (4 atoms, 8×8×8 k-mesh) to 38 s (16 atoms, 128 k-points, spin-polarised) on 4 vCPUs, summing to 3.0 min.", "r²SCAN single point, 3 runs (spin-polarised): from 27 s (8 atoms, 2,048 k-points) to 42 s (16 atoms, 1,024 k-points) on 16 vCPUs (AMD EPYC), summing to 1.8 min.", "r²SCAN single point with band energies (16 atoms, 1,024 k-points, bands at 111 k-points, spin-polarised): 67 s on 16 vCPUs (AMD EPYC).", "r²SCAN single point with density of states (16 atoms, 100 k-points, 800-point k-mesh for the density of states, spin-polarised): 22 s on 16 vCPUs (AMD EPYC).", "r²SCAN+SOC single point with density of states (16 atoms, 100 k-points, 800-point k-mesh for the density of states): 2.6 min on 16 vCPUs (Intel Xeon).", "Together these used 2.3 vCPU-hours."]}}